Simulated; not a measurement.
{"formula": "NiPd6Sb2", "space_group": "R-3m", "property": "magnetic ground state among collinear orders", "method": {"name": "r²SCAN", "program": "dft", "known_error": "On metals of V to Ni other than oxides and halides in our tests, it told rightly whether a magnet has a net moment or is an antiferromagnet in 82 of 96, made strong magnets' net moments 14% too large on average, and gave moments to 13 of 22 that have no magnetic order. Its competing phases and elements may have used any of our builds. Put on one zero, their energies agreed within 0.13 meV per atom in nine of ten, but about one magnetic run in fifty ended in another state."}, "notes": ["The moments are spins alone, and a site's is that within a sphere whose radius is about 0.4 of its atom's shortest bond.", "A label such as Pd2 counts that element's sites, in the structure's order.", "The values with spin–orbit coupling rest on a further run, with no atom moved and the spins started along c. All the others leave it out.", "Plain r²SCAN's moments in the antiferromagnetic metals that we tested were about right where the measured ones are large, but 1 to 2 μB too high where those are about 2 μB or less. Plain r²SCAN also gives moments, small or large, to many metals that have no magnetic order."], "caution": "Some of these results are doubtful; see the notes after them.", "values": {"magnetic_order": "antiferromagnetic", "kind_of_order_is_decided_in_this_method": false, "net_moment_μB_per_formula_unit": 0.0, "site_moments_μB": {"Ni": [0.36, -0.36], "Pd2": [0.06, -0.06]}, "with_spin_orbit": {"sizes_of_spin_moments_μB": {"Ni": 0.0}}, "without_it_on_the_same_k_points": {"sizes_of_spin_moments_μB": {"Ni": 0.16}}, "list_of_orders": [{"order": "parallel spins", "energy_meV_per_magnetic_atom": 0}, {"order": "the ground state's order (spins opposed in all of the Ni–Ni pairs at 9.16 Å)", "energy_meV_per_magnetic_atom": 2.6}, {"order": "no moments", "energy_meV_per_magnetic_atom": 7.7}]}, "structure": {"cell": {"a": 4.403, "c": 26.402}, "sites": [["Ni", "3a", 0, 0, 0], ["Pd", "6c", 0, 0, 0.1968], ["Pd", "6c", 0, 0, 0.3043], ["Pd", "6c", 0, 0, 0.4078], ["Sb", "6c", 0, 0, 0.0965]], "relaxed_in": "r²SCAN", "starting_structure": "a calculated one from the Alexandria database"}, "ground_state": {"method": "r²SCAN", "program": "dft", "energy_above_hull_meV_per_atom": 107}, "notes_on_the_results": {"notes": ["By their coarse meshes of k-points, the list's energies can be several meV off.", "In a separate calculation of its elastic constants at 0 K, a strain lowered the structure's energy, so it came out mechanically unstable. These values are for it undistorted.", "The magnetic order is undecided, since the lowest states are too close to rank with confidence. One of them has a net moment of 0.4 μB per formula unit, and the values are for another. Spins are parallel out to 8.81 Å, and opposed in all of the Ni–Ni pairs at 9.16 Å and in all at 10.16 Å. The spins form alternating (001) layers, 8.8 Å apart. DFT often gives a metal weak moments that the real one lacks, so this one's may not be real.", "This is the lowest state found from five collinear starts. The list's distances and energies, per Ni, are from rougher runs with fewer k-points, on the structure relaxed from parallel spins. With the full k-points, and relaxed only where that promised a gain, this state lies 1.6 meV per Ni below parallel spins. Relaxing this order promised next to no gain, so its structure is the one to which the parallel start relaxed.", "The moments vanish in a run with spin–orbit coupling, so the magnetic order that is given may exist only without it."]}}